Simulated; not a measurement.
{"material": "IrSn on AlGaSb₂(110)", "family": "metallic compounds on III–V and II–VI semiconductors", "design": {"semiconductor": "AlGaSb2", "face": "(110)", "contact": "IrSn"}, "name": "IrSn on AlGaSb₂(110)", "semiconductor": "AlGaSb2", "semiconductor_face": "(110)", "contact": "IrSn", "contact_structure": "relaxed from COD 1522618", "contact_space_group": "P6_3/mmc", "spin": "none, so any magnetic order is left out", "terminating_element": null, "segregated_element": null, "method": "Periodic cells of alternating semiconductor and contact, each with two interfaces and its own orientation of the contact, which takes the strain. The learned potential PET-MAD chose each cell's endings and arrangement. Our DFT code then relaxed all but the semiconductor's middle in r²SCAN (PAW, 480 eV). A barrier joins r²SCAN's Fermi level to the bulk's HSE06 band edges through the electrostatic potential in that middle, with spin–orbit coupling in the valence edge. It and the interface energy are means of the cell's two interfaces. The interface energy is against the bulk semiconductor and the strained contact, whose strain energy is the learned potential's, at the chemical potentials given, which are in the middle of any range that is left free, and against the pure element for any added atoms. That with no reservoir has each cell at the potentials that favour it least, of those that the two crystals allow with the difference between the two mixed elements held as given. A relaxation has settled once its forces are under 0.12 eV/Å and the next step promises under 0.03 eV, or once they are under 0.35 eV/Å and two steps have gained under 0.03 eV.", "check_against_measurements": {"summary": "This method failed its comparison with measurements on such contacts. Against 47 published barriers of cleanly laid contacts on III–V crystals, nearly all pure metals and two on an antimony-covered face, it was 0.30 eV off (root mean square), and 0.19 eV too low on average. The difference between two contacts on one crystal was 0.22 eV off, which is worse than the 0.17 eV of predicting none, though the difference between two semiconductors under one metal did beat that. These compounds, the ordered alloys and interface energies are unchecked. So these values are this method's, and aren't known to be a real contact's.", "properties": {}}, "notes": ["with one cell, the barrier is that of the arrangement found, and another search could give a different one", "every interface is clean and at 0 K; the search lets the outer 3 to 4 Å of each crystal mix, which for a reactive metal can take up most or all of the contact, as that may be only 11 Å thick", "the search is short and can miss the lowest arrangement, and the barriers have no image lowering or band bending", "the k-mesh is shifted to leave out the zone's centre, so states at a band's very edge aren't sampled; a negative barrier means that the Fermi level lies in the band, and its size is rough", "VASP supplied the band edges' small steps from the k-mesh to the true extrema, and the spin–orbit shift", "the two mixed elements' chemical potentials differ as the energies of formation of AlSb and GaSb do, or as nearly as the contact allows", "AlGaSb₂ is an ordered crystal, which stands for the alloy with equal parts", "a parent compound's calculated gap is 0.2 to 0.4 eV too narrow, so this crystal's is probably narrower than the real alloy's"], "electron_barrier_eV": 0.45, "hole_barrier_eV": 0.4, "hse06_band_gap_eV": 0.85, "interface_energy_J_per_m2": 0.23, "interface_energy_with_no_reservoir_J_per_m2": 0.55, "values_are": "means over the cells", "cells_without_a_result": 0, "barrier_standard_error_eV": 0.14, "barrier_standard_error_is": "from the 0.14 eV by which such a contact's cells usually scatter", "chemical_potentials_against_the_elements_eV": {"Al": -0.3, "Ga": -0.23, "Sb": -0.23, "Ir": -0.32, "Sn": -0.32}, "cells": [{"contact_face": "(10-10)", "contact_strains_percent": [-5.3, -5.5], "area_angstrom2": 80.4, "formula": "Al23Ga19Ir32Sb39Sn24", "electron_barrier_eV": 0.45, "hole_barrier_eV": 0.4, "interface_energy_J_per_m2": 0.23, "rough_electron_barriers_at_the_semiconductors_upper_and_lower_faces_from_the_field_in_its_middle_eV": [0.51, 0.4], "k_mesh": [4, 4, 1], "largest_force_eV_per_angstrom": 0.089, "relaxation_settled": true, "thickest_mixed_layer_angstrom": 0.0, "contact_atoms": 56, "contact_atoms_over_3.6_angstrom_from_the_semiconductors": 31, "structure_from_the_learned_potential": {"lattice_angstrom": [[4.358, 6.152, 0.0], [-8.716, 6.152, 0.0], [5.228, -0.473, 41.069]], "species": ["Sn", "Sn", "Sn", "Sn", "Sn", "Sn", "Sn", "Sn", "Ir", "Ir", "Ir", "Ir", "Ir", "Ir", "Ir", "Ir", "Al", "Al", "Sb", "Sb", "Al", "Sb", "Al", "Sb", "Sb", "Ga", "Ga", "Sb", "Ga", "Al", "Al", "Sb", "Sb", "Sb", "Al", "Sb", "Sb", "Ga", "Ga", "Sb", "Ga", "Sb", "Al", "Sb", "Al", "Sb", "Al", "Ga", "Sb", "Ga", "Sb", "Ga", "Sb", "Sb", "Al", "Sb", "Al", "Sb", "Al", "Ga", "Sb", "Ga", "Sb", "Ga", "Sb", "Sb", "Al", "Sb", "Al", "Sb", "Al", "Ga", "Sb", "Ga", "Sb", "Ga", "Sb", "Sb", "Sb", "Al", "Al", "Sb", "Al", "Ga", "Ga", "Sb", "Ga", "Sb", "Sb", "Sb", "Al", "Sb", "Sb", "Ga", "Al", "Al", "Al", "Ir", "Ir", "Ir", "Ir", "Ir", "Ir", "Ir", "Ir", "Sn", "Sn", "Sn", "Sn", "Sn", "Sn", "Sn", "Sn", "Ir", "Ir", "Ir", "Ir", "Ir", "Ir", "Ir", "Ir", "Sn", "Sn", "Sn", "Sn", "Sn", "Sn", "Sn", "Sn", "Ir", "Ir", "Ir", "Ir", "Ir", "Ir", "Ir", "Ir"], "cartesian_positions_angstrom": [[-1.026, 6.682, -18.336], [-5.4, 9.769, -18.337], [-3.168, 3.612, -18.057], [-7.558, 6.69, -18.049], [0.08, 3.776, -17.484], [-2.111, 9.584, -17.379], [2.426, 6.574, -17.265], [-4.499, 6.796, -17.262], [0.211, 6.237, -15.938], [-4.245, 9.133, -15.91], [0.014, 1.685, -15.824], [-2.28, 7.103, -15.824], [2.113, 4.184, -15.841], [-1.894, 4.21, -15.719], [-6.428, 5.553, -15.721], [-0.178, 9.139, -15.563], [-6.251, 7.986, -14.936], [-2.349, 1.928, -14.823], [-4.532, 11.528, -14.612], [-3.978, 5.386, -14.503], [-2.374, 9.28, -14.366], [0.171, 4.244, -14.089], [-0.6, 7.306, -13.949], [-6.547, 7.716, -12.151], [2.168, 7.676, -12.057], [-4.357, 12.312, -11.994], [-4.353, 6.271, -11.941], [-2.273, 7.938, -11.886], [0.078, 6.03, -11.826], [-6.527, 9.171, -9.9], [-2.212, 3.037, -9.859], [-4.389, 10.768, -9.827], [-4.3, 4.672, -9.816], [-0.018, 4.532, -9.706], [-2.144, 9.36, -9.68], [-6.542, 7.7, -7.662], [2.177, 7.695, -7.649], [-4.365, 12.306, -7.634], [-4.355, 6.179, -7.61], [-2.164, 7.697, -7.611], [0.009, 6.164, -7.596], [-4.358, 4.62, -5.448], [-2.179, 9.228, -5.448], [-4.358, 10.772, -5.448], [2.179, 3.076, -5.448], [0.0, 4.62, -5.448], [-2.179, 3.076, -5.448], [-4.358, 6.152, -3.269], [-2.179, 7.684, -3.269], [4.358, 6.152, -3.269], [-6.537, 7.684, -3.269], [0.0, 6.152, -3.269], [2.179, 7.684, -3.269], [-4.358, 4.62, -1.09], [-2.179, 9.228, -1.09], [-4.358, 10.772, -1.09], [2.179, 3.076, -1.09], [0.0, 4.62, -1.09], [-2.179, 3.076, -1.09], [-4.358, 6.152, 1.09], [-2.179, 7.684, 1.09], [4.358, 6.152, 1.09], [-6.537, 7.684, 1.09], [0.0, 6.152, 1.09], [2.179, 7.684, 1.09], [-4.358, 4.62, 3.269], [-2.179, 9.228, 3.269], [-4.358, 10.772, 3.269], [2.179, 3.076, 3.269], [0.0, 4.62, 3.269], [-2.179, 3.076, 3.269], [-4.358, 6.152, 5.448], [-2.179, 7.684, 5.448], [4.358, 6.152, 5.448], [-6.537, 7.684, 5.448], [0.0, 6.152, 5.448], [2.179, 7.684, 5.448], [-0.027, 4.471, 7.546], [-4.359, 4.634, 7.608], [-2.155, 9.254, 7.608], [-6.476, 9.251, 7.608], [-4.32, 10.82, 7.668], [-2.258, 3.0, 7.684], [-0.018, 0.334, 9.622], [-0.018, 6.0, 9.656], [-2.121, 7.636, 9.714], [-4.323, 6.179, 9.768], [-6.44, 7.858, 9.871], [2.008, 7.722, 9.949], [-4.081, 4.459, 11.817], [-1.159, 8.276, 12.103], [-0.302, 4.82, 12.197], [4.208, 6.111, 12.325], [2.078, 2.983, 12.326], [1.878, 7.827, 12.921], [-4.639, 7.818, 13.377], [-2.102, 10.625, 13.475], [1.948, 5.279, 13.504], [-0.12, 2.443, 13.498], [-2.309, 4.01, 13.746], [-0.177, 6.868, 13.889], [-6.85, 6.876, 13.989], [-4.461, 10.177, 14.021], [-4.45, 5.576, 14.191], [-2.43, 8.348, 14.164], [-0.075, 9.219, 15.336], [1.998, 3.132, 15.309], [4.125, 6.243, 15.51], [-2.229, 6.102, 15.481], [-1.24, 3.144, 16.073], [0.965, 6.181, 16.309], [-5.729, 6.278, 16.428], [-3.453, 9.333, 16.425], [-3.457, 6.962, 17.675], [0.852, 3.818, 17.597], [-1.226, 10.078, 17.692], [3.116, 7.13, 17.732], [-1.252, 5.36, 17.764], [-5.621, 8.589, 17.749], [0.987, 8.558, 17.721], [-3.458, 11.565, 17.866], [-1.234, 7.729, 18.979], [2.947, 4.799, 19.056], [-3.418, 4.676, 19.098], [0.974, 1.575, 19.137], [-4.524, 7.752, 19.996], [-0.116, 4.646, 20.038], [-2.289, 10.809, 20.157], [2.026, 7.773, 20.206], [-4.429, 5.503, 21.411], [-0.051, 2.413, 21.432], [-2.374, 8.431, 21.381], [1.943, 5.389, 21.586], [-2.279, 3.989, 21.48], [-6.601, 7.046, 21.547], [-0.248, 6.937, 21.372], [-4.597, 10.05, 21.299]]}, "structure_relaxed_in_r2scan": {"lattice_angstrom": [[4.358, 6.152, 0.0], [-8.716, 6.152, 0.0], [5.226, -0.477, 41.079]], "species": ["Sn", "Sn", "Sn", "Sn", "Sn", "Sn", "Sn", "Sn", "Ir", "Ir", "Ir", "Ir", "Ir", "Ir", "Ir", "Ir", "Al", "Al", "Sb", "Sb", "Al", "Sb", "Al", "Sb", "Sb", "Ga", "Ga", "Sb", "Ga", "Al", "Al", "Sb", "Sb", "Sb", "Al", "Sb", "Sb", "Ga", "Ga", "Sb", "Ga", "Sb", "Al", "Sb", "Al", "Sb", "Al", "Ga", "Sb", "Ga", "Sb", "Ga", "Sb", "Sb", "Al", "Sb", "Al", "Sb", "Al", "Ga", "Sb", "Ga", "Sb", "Ga", "Sb", "Sb", "Al", "Sb", "Al", "Sb", "Al", "Ga", "Sb", "Ga", "Sb", "Ga", "Sb", "Sb", "Sb", "Al", "Al", "Sb", "Al", "Ga", "Ga", "Sb", "Ga", "Sb", "Sb", "Sb", "Al", "Sb", "Sb", "Ga", "Al", "Al", "Al", "Ir", "Ir", "Ir", "Ir", "Ir", "Ir", "Ir", "Ir", "Sn", "Sn", "Sn", "Sn", "Sn", "Sn", "Sn", "Sn", "Ir", "Ir", "Ir", "Ir", "Ir", "Ir", "Ir", "Ir", "Sn", "Sn", "Sn", "Sn", "Sn", "Sn", "Sn", "Sn", "Ir", "Ir", "Ir", "Ir", "Ir", "Ir", "Ir", "Ir"], "cartesian_positions_angstrom": [[-1.014, 6.69, -18.318], [-5.417, 9.792, -18.326], [-3.19, 3.628, -18.079], [-7.575, 6.701, -18.068], [0.082, 3.758, -17.47], [-2.136, 9.591, -17.393], [2.423, 6.591, -17.249], [-4.509, 6.788, -17.261], [0.202, 6.246, -15.915], [-4.27, 9.122, -15.93], [0.011, 1.698, -15.788], [-2.291, 7.072, -15.811], [2.108, 4.2, -15.853], [-1.889, 4.218, -15.716], [-6.44, 5.536, -15.73], [-0.209, 9.12, -15.542], [-6.248, 7.976, -14.928], [-2.37, 1.924, -14.806], [-4.546, 11.533, -14.61], [-4.01, 5.374, -14.499], [-2.412, 9.306, -14.383], [0.165, 4.208, -14.075], [-0.634, 7.314, -13.929], [-6.533, 7.688, -12.149], [2.19, 7.67, -12.057], [-4.338, 12.27, -11.999], [-4.348, 6.227, -11.931], [-2.327, 7.976, -11.912], [0.116, 6.01, -11.849], [-6.517, 9.161, -9.902], [-2.205, 3.036, -9.858], [-4.387, 10.774, -9.804], [-4.298, 4.666, -9.794], [-0.011, 4.546, -9.711], [-2.145, 9.355, -9.678], [-6.543, 7.691, -7.656], [2.178, 7.692, -7.642], [-4.37, 12.306, -7.628], [-4.353, 6.176, -7.609], [-2.162, 7.689, -7.61], [0.013, 6.159, -7.595], [-4.358, 4.62, -5.448], [-2.179, 9.228, -5.448], [-4.358, 10.772, -5.448], [2.179, 3.076, -5.448], [0.0, 4.62, -5.448], [-2.179, 3.076, -5.448], [-4.358, 6.152, -3.269], [-2.179, 7.684, -3.269], [4.358, 6.152, -3.269], [-6.537, 7.684, -3.269], [0.0, 6.152, -3.269], [2.179, 7.684, -3.269], [-4.358, 4.62, -1.09], [-2.179, 9.228, -1.09], [-4.358, 10.772, -1.09], [2.179, 3.076, -1.09], [0.0, 4.62, -1.09], [-2.179, 3.076, -1.09], [-4.358, 6.152, 1.09], [-2.179, 7.684, 1.09], [4.358, 6.152, 1.09], [-6.537, 7.684, 1.09], [0.0, 6.152, 1.09], [2.179, 7.684, 1.09], [-4.358, 4.62, 3.269], [-2.179, 9.228, 3.269], [-4.358, 10.772, 3.269], [2.179, 3.076, 3.269], [0.0, 4.62, 3.269], [-2.179, 3.076, 3.269], [-4.358, 6.152, 5.448], [-2.179, 7.684, 5.448], [4.358, 6.152, 5.448], [-6.537, 7.684, 5.448], [0.0, 6.152, 5.448], [2.179, 7.684, 5.448], [-0.025, 4.479, 7.536], [-4.358, 4.641, 7.602], [-2.156, 9.249, 7.613], [-6.474, 9.253, 7.611], [-4.315, 10.831, 7.67], [-2.253, 3.001, 7.683], [-0.01, 0.32, 9.653], [-0.017, 5.976, 9.667], [-2.13, 7.608, 9.704], [-4.348, 6.177, 9.764], [-6.445, 7.88, 9.891], [2.006, 7.71, 9.943], [-4.054, 4.424, 11.775], [-1.188, 8.285, 12.077], [-0.244, 4.801, 12.202], [4.224, 6.086, 12.335], [2.065, 2.953, 12.392], [1.843, 7.851, 12.92], [-4.626, 7.824, 13.354], [-2.116, 10.644, 13.47], [1.962, 5.311, 13.564], [-0.163, 2.402, 13.519], [-2.274, 4.064, 13.734], [-0.218, 6.861, 13.845], [-6.829, 6.887, 13.984], [-4.47, 10.159, 14.023], [-4.414, 5.572, 14.124], [-2.417, 8.35, 14.144], [-0.094, 9.241, 15.326], [1.997, 3.131, 15.34], [4.086, 6.285, 15.453], [-2.25, 6.121, 15.502], [-1.232, 3.15, 16.085], [0.946, 6.2, 16.275], [-5.666, 6.256, 16.37], [-3.46, 9.33, 16.411], [-3.444, 6.982, 17.708], [0.867, 3.863, 17.63], [-1.25, 10.085, 17.699], [3.102, 7.103, 17.721], [-1.238, 5.37, 17.763], [-5.64, 8.555, 17.731], [0.996, 8.57, 17.685], [-3.435, 11.616, 17.79], [-1.215, 7.742, 18.983], [2.993, 4.771, 19.043], [-3.436, 4.681, 19.094], [0.945, 1.6, 19.123], [-4.523, 7.777, 20.001], [-0.133, 4.656, 20.068], [-2.316, 10.828, 20.122], [2.007, 7.777, 20.168], [-4.456, 5.522, 21.432], [-0.09, 2.389, 21.434], [-2.357, 8.461, 21.382], [1.968, 5.404, 21.564], [-2.321, 3.976, 21.473], [-6.619, 7.064, 21.534], [-0.244, 6.956, 21.406], [-4.592, 10.07, 21.335]]}}], "notes_on_the_results": {"notes": ["the search could add or remove atoms at the chemical potentials given, as if from a reservoir, and the interface energy includes what that gained; had the two crystals been their only source, with pure elements left over or the alloy's proportions shifted, the same cells would give 0.55 J/m², or less if those elements reacted in turn"]}, "run_times": ["structure search with the learned potential PET-MAD (137 atoms): 410 s on 16 vCPUs (Intel Xeon).", "r²SCAN relaxation in our DFT code (137 atoms): 281 s on 16 vCPUs (AMD EPYC).", "r²SCAN single point in our DFT code (137 atoms): 246 s on 60 vCPUs (AMD EPYC)."]}